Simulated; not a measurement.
{"material": "amorphous Al₀.₈Be₀.₂O₁.₄ on GaN", "family": "amorphous insulators on GaN and silicon carbide", "design": {"channel": "GaN", "host": "Al", "guest": "Be", "share": 0.2, "nitrogen": 0}, "what": "one cell of amorphous Al₀.₈Be₀.₂O₁.₄", "formula": "Al44Be11O77", "method": "Quenched from the melt with the learned potential PET-MAD, which also gave the vibrations, and relaxed with its cell in r²SCAN (our DFT code). The gap with vibrations is from one snapshot, so its difference from the gap at rest is noisy. A gap is at Γ. It passes over one filled level for every 20 anions, and up to as many empty ones that are spread over fewer than ten atoms. Our DFT code is version 0.2.0, and VASP is version 6.6.1, in our patched build r10. PET-MAD gives forces in two ways, as the gradient of its energy and by a quicker direct prediction, which needn't agree with it. This cell was quenched with the gradient, and the glasses in the method's own check against measurements with the direct forces. The optical permittivity is from r²SCAN in VASP.", "check_against_measurements": {"summary": "Barriers for holes were compared with 18 photoemission values from three groups, mostly of simple oxides on GaN. A change of insulator within one group's values was 0.63 eV off, against 1.03 eV for predicting no change, but among the metal oxides alone it was hardly better than predicting no change. Barriers for electrons failed the same check (1.6 eV off, no better than no change), and oxynitrides, the interface's own dipole and the other properties are unchecked.", "properties": {"barrier for holes": {"bar": "missed, with an error in a change of 0.63 eV, where 0.5 was allowed and predicting no change gives 1.03", "least_change_taken_as_resolved": "0.65 eV"}}, "failed": {"barrier for electrons": "an error in a change of 1.63 eV, against a bar of 0.50 and 1.60 for predicting no change"}}, "known_limit": "Against 12 measured cases on GaN and SiC, ten of this method's conduction edges were within about 0.8 eV, as often high as low. MgO's was about 3 eV too low, and that of an oxide of Al and Ti 1.5 eV too high. So a change in the barrier for electrons between insulators was no better than predicting none.", "caveats": ["By our own rule, a cell is partly crystallised if its cations' strongest Bragg peak is over half a perfect crystal's. Glassy ones have 0.15 to 0.4 of it, and some lie between.", "The hybrid's gaps of these glasses can miss those of real films by about 2 eV either way. Silica's is 9.9 eV against a measured 8.9 (Afanas'ev and Stesmans, 2000), and MgO's barriers on GaN are 2.3 eV for holes and 0.1 for electrons, against a measured 1.2 and 2.8 (Supardan and colleagues, 2019)."], "quench_ps": 14.1, "partly_crystallised": false, "density_g_cm3": 2.812, "optical_permittivity_zz": 2.637, "gap_ev": {"r2scan": 4.464, "hse06": 5.543, "dielectric_dependent_pbe0": 7.587, "dielectric_dependent_pbe0_with_vibrations": 7.235}, "cations": {"Al": {"anions_around": 4.318, "median_bond_angstrom": 1.792}, "Be": {"anions_around": 3.636, "median_bond_angstrom": 1.634}}, "largest_force_left_ev_angstrom": 0.031, "structure_from_learned_potential": {"lattice_angstrom": [[11.38, 0.0, 0.0], [0.0, 11.38, 0.0], [0.0, 0.0, 11.38]], "sites_fractional": [["Al", 0.8412, 0.9109, 0.3209], ["O", 0.765, 0.2933, 0.2745], ["Al", 0.4765, 0.8761, 0.2523], ["O", 0.9844, 0.5666, 0.6349], ["O", 0.3269, 0.6112, 0.7201], ["O", 0.7541, 0.8093, 0.9224], ["Al", 0.2717, 0.0314, 0.401], ["O", 0.4691, 0.5649, 0.5115], ["O", 0.6657, 0.8637, 0.7164], ["Al", 0.6807, 0.3673, 0.9963], ["Be", 0.3242, 0.5752, 0.1857], ["O", 0.8242, 0.3845, 0.054], ["Al", 0.4566, 0.8835, 0.5132], ["Al", 0.771, 0.9394, 0.0033], ["Al", 0.9156, 0.3402, 0.7866], ["Al", 0.2309, 0.1273, 0.7432], ["Al", 0.7879, 0.3568, 0.5884], ["O", 0.1217, 0.3663, 0.5158], ["O", 0.9735, 0.2519, 0.2456], ["Be", 0.6064, 0.9935, 0.7183], ["O", 0.0534, 0.9442, 0.8679], ["Al", 0.9304, 0.4903, 0.016], ["Al", 0.5496, 0.3199, 0.2141], ["Al", 0.6625, 0.7884, 0.3829], ["Al", 0.6561, 0.7392, 0.8105], ["O", 0.661, 0.0047, 0.0791], ["O", 0.4236, 0.5393, 0.2742], ["Al", 0.0728, 0.516, 0.5253], ["O", 0.8648, 0.6281, 0.0507], ["O", 0.1444, 0.8462, 0.0732], ["O", 0.3415, 0.1421, 0.4804], ["Al", 0.8763, 0.3766, 0.2032], ["O", 0.8255, 0.4234, 0.4538], ["O", 0.1613, 0.9588, 0.4883], ["O", 0.9944, 0.9302, 0.2964], ["O", 0.3063, 0.8182, 0.903], ["O", 0.7816, 0.7732, 0.2601], ["O", 0.0111, 0.4611, 0.1462], ["O", 0.5235, 0.2394, 0.5668], ["Al", 0.2828, 0.3477, 0.2057], ["Al", 0.2102, 0.9428, 0.885], ["Al", 0.8869, 0.7541, 0.9712], ["Be", 0.0608, 0.0225, 0.3951], ["O", 0.9714, 0.7173, 0.8499], ["O", 0.1964, 0.4132, 0.3136], ["O", 0.1848, 0.6312, 0.2046], ["Al", 0.3366, 0.635, 0.5657], ["Al", 0.0953, 0.5228, 0.2635], ["O", 0.9829, 0.1353, 0.4485], ["O", 0.419, 0.5398, 0.9131], ["O", 0.4378, 0.9074, 0.1086], ["O", 0.9171, 0.885, 0.6581], ["O", 0.5769, 0.3845, 0.362], ["O", 0.1622, 0.0818, 0.303], ["O", 0.563, 0.4068, 0.0884], ["Al", 0.6559, 0.4914, 0.7534], ["Al", 0.7764, 0.9143, 0.6127], ["O", 0.7501, 0.2356, 0.4856], ["O", 0.5614, 0.0513, 0.8406], ["O", 0.8449, 0.0436, 0.9213], ["O", 0.3762, 0.1674, 0.7278], ["Be", 0.4564, 0.1344, 0.831], ["O", 0.6519, 0.4619, 0.5883], ["Be", 0.8071, 0.171, 0.9099], ["O", 0.614, 0.622, 0.1327], ["Al", 0.9171, 0.5956, 0.7647], ["Al", 0.28, 0.2209, 0.9775], ["Be", 0.4445, 0.5503, 0.7749], ["O", 0.547, 0.7239, 0.9319], ["Al", 0.8637, 0.1881, 0.3531], ["Be", 0.7142, 0.3495, 0.3888], ["O", 0.3799, 0.3794, 0.4703], ["O", 0.5836, 0.1825, 0.1516], ["Al", 0.8435, 0.5619, 0.3989], ["O", 0.0374, 0.0701, 0.0835], ["O", 0.6125, 0.9299, 0.3022], ["O", 0.814, 0.5245, 0.2513], ["O", 0.7089, 0.055, 0.6307], ["O", 0.7239, 0.6472, 0.4502], ["O", 0.9011, 0.8716, 0.0727], ["O", 0.6553, 0.4938, 0.9112], ["O", 0.9549, 0.4743, 0.8629], ["Be", 0.2398, 0.4156, 0.4519], ["O", 0.3854, 0.9279, 0.3725], ["Al", 0.2841, 0.4793, 0.9542], ["Al", 0.7615, 0.6451, 0.1719], ["Al", 0.0091, 0.8395, 0.7617], ["Al", 0.211, 0.7089, 0.074], ["O", 0.4042, 0.2767, 0.2631], ["O", 0.7662, 0.372, 0.7485], ["O", 0.1123, 0.1661, 0.6693], ["O", 0.7675, 0.6237, 0.7615], ["O", 0.5277, 0.7383, 0.3018], ["Al", 0.0314, 0.923, 0.1427], ["Al", 0.6347, 0.1338, 0.5209], ["O", 0.2999, 0.4607, 0.1055], ["Al", 0.433, 0.7958, 0.006], ["O", 0.2479, 0.9718, 0.7311], ["O", 0.7984, 0.06, 0.2889], ["Al", 0.4999, 0.3968, 0.588], ["O", 0.9322, 0.3082, 0.6368], ["O", 0.5642, 0.6347, 0.718], ["O", 0.5705, 0.7833, 0.5158], ["Al", 0.607, 0.6304, 0.559], ["Al", 0.2119, 0.8799, 0.6119], ["O", 0.146, 0.7761, 0.7138], ["O", 0.779, 0.8815, 0.4591], ["Al", 0.2433, 0.6973, 0.8146], ["O", 0.1925, 0.6156, 0.9403], ["O", 0.2132, 0.2364, 0.1203], ["Al", 0.5474, 0.5658, 0.999], ["O", 0.2004, 0.1035, 0.9044], ["O", 0.5699, 0.1375, 0.3763], ["O", 0.3666, 0.6857, 0.0987], ["Be", 0.4606, 0.4782, 0.3898], ["O", 0.0043, 0.5632, 0.3881], ["Al", 0.5773, 0.1181, 0.0017], ["Be", 0.423, 0.1327, 0.6014], ["O", 0.2426, 0.3452, 0.8999], ["Be", 0.5169, 0.6292, 0.2314], ["O", 0.9374, 0.2237, 0.884], ["Al", 0.6449, 0.0707, 0.2439], ["O", 0.6885, 0.2227, 0.9435], ["O", 0.2214, 0.559, 0.5004], ["Al", 0.4472, 0.2394, 0.4122], ["Al", 0.0444, 0.2369, 0.5573], ["O", 0.4955, 0.0097, 0.5958], ["O", 0.3341, 0.7948, 0.5637], ["O", 0.4947, 0.4279, 0.7359], ["Al", 0.0936, 0.1687, 0.1929], ["O", 0.4274, 0.1715, 0.9621], ["Al", 0.9993, 0.0815, 0.9283]]}, "structure_after_r2scan": {"lattice_angstrom": [[11.467, 0.346, -0.208], [0.346, 11.509, -0.134], [-0.208, -0.134, 11.284]], "sites_fractional": [["Al", 0.8386, 0.9093, 0.3247], ["O", 0.771, 0.2986, 0.2729], ["Al", 0.4764, 0.8785, 0.2545], ["O", 0.995, 0.5743, 0.6431], ["O", 0.3279, 0.6088, 0.7216], ["O", 0.7436, 0.8057, 0.9296], ["Al", 0.2707, 0.0313, 0.4017], ["O", 0.4708, 0.568, 0.5073], ["O", 0.6633, 0.8654, 0.7203], ["Al", 0.6829, 0.3701, 0.9959], ["Be", 0.3257, 0.5698, 0.1863], ["O", 0.828, 0.3853, 0.0509], ["Al", 0.4515, 0.8784, 0.5205], ["Al", 0.7629, 0.9409, 0.9987], ["Al", 0.9191, 0.3359, 0.791], ["Al", 0.2357, 0.1258, 0.7404], ["Al", 0.7941, 0.362, 0.5885], ["O", 0.1288, 0.369, 0.5184], ["O", 0.9747, 0.2476, 0.2394], ["Be", 0.5937, 0.9942, 0.7146], ["O", 0.0594, 0.9472, 0.8645], ["Al", 0.9296, 0.4878, 0.0194], ["Al", 0.5487, 0.3278, 0.2133], ["Al", 0.665, 0.7901, 0.3836], ["Al", 0.6528, 0.7392, 0.8102], ["O", 0.6556, 0.0085, 0.0775], ["O", 0.4308, 0.5437, 0.2721], ["Al", 0.0784, 0.519, 0.5314], ["O", 0.8645, 0.6282, 0.0527], ["O", 0.1339, 0.8358, 0.087], ["O", 0.3414, 0.1453, 0.4738], ["Al", 0.8791, 0.3763, 0.2033], ["O", 0.8308, 0.4253, 0.4543], ["O", 0.1643, 0.9617, 0.486], ["O", 0.9897, 0.9314, 0.3016], ["O", 0.2985, 0.816, 0.9044], ["O", 0.7837, 0.7717, 0.2614], ["O", 0.0122, 0.4577, 0.1511], ["O", 0.5252, 0.2363, 0.5674], ["Al", 0.2785, 0.344, 0.2043], ["Al", 0.2151, 0.9476, 0.8739], ["Al", 0.8822, 0.7523, 0.9752], ["Be", 0.061, 0.0242, 0.3935], ["O", 0.9719, 0.7206, 0.8555], ["O", 0.1986, 0.4117, 0.3158], ["O", 0.1859, 0.6237, 0.2068], ["Al", 0.3386, 0.6327, 0.5664], ["Al", 0.0962, 0.5244, 0.267], ["O", 0.9875, 0.143, 0.4454], ["O", 0.4137, 0.525, 0.9175], ["O", 0.4296, 0.9029, 0.1103], ["O", 0.9093, 0.8858, 0.6657], ["O", 0.5824, 0.3907, 0.3614], ["O", 0.1597, 0.0751, 0.2982], ["O", 0.5672, 0.4111, 0.0885], ["Al", 0.6602, 0.498, 0.7525], ["Al", 0.7678, 0.9109, 0.6164], ["O", 0.7557, 0.2419, 0.487], ["O", 0.5623, 0.0603, 0.8394], ["O", 0.8336, 0.039, 0.9156], ["O", 0.373, 0.174, 0.7239], ["Be", 0.4558, 0.1449, 0.8297], ["O", 0.6558, 0.4603, 0.5854], ["Be", 0.798, 0.1682, 0.8977], ["O", 0.6134, 0.623, 0.1311], ["Al", 0.9242, 0.5936, 0.7719], ["Al", 0.279, 0.2214, 0.9763], ["Be", 0.4274, 0.528, 0.7829], ["O", 0.5361, 0.7169, 0.9276], ["Al", 0.867, 0.1875, 0.3449], ["Be", 0.7193, 0.3566, 0.3868], ["O", 0.3866, 0.3822, 0.4683], ["O", 0.5881, 0.19, 0.153], ["Al", 0.8466, 0.5607, 0.3996], ["O", 0.0341, 0.065, 0.0814], ["O", 0.6116, 0.9319, 0.2974], ["O", 0.815, 0.5243, 0.2501], ["O", 0.6969, 0.052, 0.6264], ["O", 0.726, 0.6466, 0.4509], ["O", 0.8965, 0.8755, 0.0714], ["O", 0.6528, 0.4943, 0.9106], ["O", 0.9608, 0.4686, 0.8677], ["Be", 0.2447, 0.4163, 0.4543], ["O", 0.3858, 0.926, 0.3767], ["Al", 0.2793, 0.475, 0.9562], ["Al", 0.7599, 0.646, 0.1708], ["Al", 0.0082, 0.8366, 0.7652], ["Al", 0.206, 0.7036, 0.0791], ["O", 0.4083, 0.2814, 0.261], ["O", 0.77, 0.3709, 0.7499], ["O", 0.116, 0.1669, 0.6647], ["O", 0.7746, 0.6189, 0.7747], ["O", 0.5327, 0.741, 0.3003], ["Al", 0.0251, 0.9227, 0.1477], ["Al", 0.6472, 0.1459, 0.5164], ["O", 0.3001, 0.4541, 0.1076], ["Al", 0.4249, 0.7894, 0.0094], ["O", 0.2529, 0.9709, 0.725], ["O", 0.7946, 0.0602, 0.2933], ["Al", 0.5099, 0.3955, 0.5823], ["O", 0.941, 0.319, 0.6387], ["O", 0.5768, 0.6405, 0.7082], ["O", 0.5733, 0.7856, 0.5142], ["Al", 0.6077, 0.6328, 0.5529], ["Al", 0.2104, 0.8778, 0.6092], ["O", 0.146, 0.7796, 0.7114], ["O", 0.7779, 0.8793, 0.4608], ["Al", 0.2409, 0.6959, 0.8162], ["O", 0.1923, 0.6155, 0.9384], ["O", 0.2113, 0.2325, 0.1194], ["Al", 0.5439, 0.5647, 0.9981], ["O", 0.2169, 0.1009, 0.9013], ["O", 0.5723, 0.1398, 0.3757], ["O", 0.3628, 0.68, 0.0983], ["Be", 0.4657, 0.4814, 0.3875], ["O", 0.0051, 0.5644, 0.3919], ["Al", 0.5795, 0.1295, 0.0004], ["Be", 0.4235, 0.1309, 0.6005], ["O", 0.2342, 0.3451, 0.9], ["Be", 0.5181, 0.6318, 0.2302], ["O", 0.9288, 0.2119, 0.8787], ["Al", 0.6413, 0.0699, 0.2415], ["O", 0.686, 0.2266, 0.9428], ["O", 0.223, 0.5579, 0.5037], ["Al", 0.4443, 0.2356, 0.4105], ["Al", 0.0505, 0.2455, 0.5545], ["O", 0.4797, 0.0009, 0.6093], ["O", 0.3336, 0.7891, 0.5628], ["O", 0.503, 0.4305, 0.7306], ["Al", 0.0958, 0.1648, 0.1864], ["O", 0.4298, 0.1848, 0.9622], ["Al", 0.9839, 0.071, 0.9291]]}, "run_times": ["r²SCAN and HSE06 on the channel's crystal in our DFT code (4 atoms): 11 s on 16 vCPUs (Intel Xeon).", "melt and quench of the insulator on the channel with PET-MAD, 10 runs (309 atoms): 724 to 2,104 s each on 16 vCPUs (AMD EPYC, Intel Xeon).", "r²SCAN relaxation of the stack in our DFT code, 10 runs (399 atoms): 314 to 657 s each on 16 vCPUs (AMD EPYC, Intel Xeon).", "melt, quench and vibrations of the glass with PET-MAD, on its energy's gradient, 6 runs (132 atoms): 3,872 to 4,116 s each on 4 vCPUs (Intel Xeon).", "r²SCAN relaxation of the glass in our DFT code, 6 runs (132 atoms): 118 to 235 s each on 16 vCPUs (AMD EPYC).", "levels of the glass in our DFT code, once with HSE06 and twice with dielectric-dependent PBE0, 6 runs (132 atoms): 149 to 251 s each on 16 vCPUs (AMD EPYC, Intel Xeon)."]}